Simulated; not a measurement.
{"formula": "HfNbCr", "space_group": "Imma", "property": "magnetocrystalline anisotropy and orbital moments", "method": {"name": "r²SCAN with spin–orbit coupling, in the projected form, by second variation, summed by tetrahedra, without the spins' canting", "program": "dft", "known_error": "On 20 ferromagnetic metals in our tests, given their measured structures and orders, it had the measured easy direction for 16 and the anisotropy constant within a factor of two for 10, but another order can reverse its sign. r²SCAN has no unique form for spins that can tilt. On 60 random magnets with small cells, in the DFT code but with smearing, older PAW data and coarser k-meshes, the spin–orbit part in its multicollinear form, which we trust less, differed from the projected form's by a median of 21%, and had the other sign for 6."}, "notes": ["With so heavy an element, second variation can be a third off a self-consistent result.", "The anisotropy is for 0 K, and includes the dipolar energy. We haven't tested the orbital moments against measurements.", "The remaining notes are on the crystal's structure and ground state.", "r²SCAN puts the magnetic metals Cr, Fe and Co too low in energy beside many of their compounds, so one that has been made can seem unstable, most of all where that element is among its competing phases.", "r²SCAN can give a metal moments that are too large, or that the real one lacks, and can choose the wrong order."], "values": {"anisotropy_constant_MJ_per_m3": 0.26, "anisotropy_energy_meV_per_magnetic_atom": 0.088, "easy_axis": "a", "hard_axis": "b", "direction_is_clear_of_the_k_point_error": true, "orbital_moments_μB": {"spins along a": {"Cr": -0.068}, "spins along c": {"Cr": -0.048}}}, "structure": {"cell": {"a": 5.303, "b": 5.42, "c": 7.487}, "sites": [["Hf", "4e", 0, 0.25, 0.6221], ["Nb", "4a", 0, 0, 0], ["Cr", "4c", 0.25, 0.25, 0.25]], "relaxed_in": "r²SCAN", "starting_structure": "a calculated one from the Alexandria database"}, "ground_state": {"method": "r²SCAN", "program": "dft", "energy_above_hull_meV_per_atom": 77, "magnetic_order": "antiferromagnetic"}, "notes_on_the_results": {"notes": ["In the calculated order, spins are opposed in all of the Cr–Cr pairs at 2.65 Å. The real crystal's pattern can be another.", "Spin–orbit coupling is added to the collinear state by second variation. In r²SCAN the spin moments within atomic spheres are Cr ±2.41 μB.", "The easiest direction is a. Spins along c cost 0.088 meV per magnetic atom more, and along b, the hardest, 0.213. The barrier between the first two is K = 0.263 MJ/m³, to within about 0.040 from the k-points and how they are summed.", "In meV per magnetic atom, the energy along c less that along a is made of +0.110 from spin–orbit coupling in second variation with smearing, +0.027 from removing the smearing and −0.049 from the dipolar fields between the atoms (without a sample's shape). Half the change in each element's spin–orbit energy is Hf +0.070, Nb +0.071, Cr −0.017. That splits what two elements cause together equally between them, and would add up to the first part if second order were exact.", "Orbital moments are means over a site's atoms, projected on orthogonalised (Löwdin) atomic orbitals, in second variation, and positive where parallel to the atom's spin.", "The dipolar part is summed over the spin density of the run without spin–orbit coupling. It leaves out each atom's field on itself, taking an atom to be all the points that lie nearest to it.", "In its projected form, r²SCAN sees the spin density only along the direction that is being tested, so a tilt of the spins away from that direction has no exchange field. Symmetry lets the spins cant when they lie along some of these directions. The projected form leaves out the energy of that canting, which can exceed the whole anisotropy, and reverse its sign.", "The finest k-mesh has 1,960 points. The directions' energies are summed on it by tetrahedra, which have no smearing but converge more slowly with the k-mesh. The density, the spin and orbital moments and the elements' shares have a Gaussian smearing of 0.1 eV. The PAW data and the cutoff, of 528 eV, are the defaults of the DFT code."]}, "run_times": {"this_property": ["r²SCAN single point (12 atoms, 245 k-points, spin-polarised): 38 s on 8 vCPUs (Intel Xeon).", "NumPy and SciPy, dipolar sum over the spin density: 5 s on 8 vCPUs (Intel Xeon).", "r²SCAN single point with force-theorem magnetic anisotropy, continued from the converged state (12 atoms, 245 k-points, 1,960-point k-mesh for the non-self-consistent bands, spin-polarised): 6.5 min on 8 vCPUs (Intel Xeon).", "Together these used 57 vCPU-minutes."]}}